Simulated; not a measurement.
{"formula": "HfZnGa", "space_group": "Imma", "property": "relaxed structure and formation energy", "method": {"name": "r²SCAN", "program": "dft", "known_error": "On alloys and other crystals with few anions or none in our tests, it missed measured formation enthalpies by 0.05 eV per atom and volumes by 1.5% on average. Its competing phases and elements may have used any of our builds. Put on one zero, their energies agreed within 0.13 meV per atom in nine of ten, but about one magnetic run in fifty ended in another state."}, "notes": ["A learned potential took the relaxation's first steps, and DFT finished it. No distortion of lower symmetry was looked for, except any that an order of spins or orbitals brings, so the crystal may be unstable against one.", "The values with spin–orbit coupling rest on a further run, with no atom moved and the spins started along c. All the others leave it out.", "The hull is built from a list of measured and predicted phases of these elements, in the same method. Most of those were relaxed by a learned potential and then loosely by DFT, which in a few left the potential's cell as it was.", "In our tests the cohesive energies of 22 transition metals missed by 0.4 eV per atom on average, and a compound carries its elements' errors in proportion.", "The states at the Fermi level are averaged over about 0.1 eV.", "The formation energy is relative to hcp Hf, hcp Zn and α-Ga.", "Our list of phases has no other structure of this formula, so none was compared."], "caution": "Some of these results are doubtful; see the notes after them.", "values": {"formation_energy_eV_per_atom": -0.408, "energy_above_hull_meV_per_atom": 50, "cohesive_energy_eV_per_atom": 3.97, "band_gap_eV": 0.0, "states_at_fermi_level_per_eV_per_atom": 0.48, "unenhanced_sommerfeld_coefficient_mJ_per_K2_per_mol_of_atoms": 1.13, "density_g_per_cm3": 10.67, "volume_Å3_per_atom": 16.27, "magnetic_order": "antiferromagnetic", "kind_of_order_is_decided_in_this_method": false, "net_moment_μB_per_formula_unit": 0.0, "formation_energy_with_spin_orbit_eV_per_atom": -0.407, "band_gap_with_spin_orbit_eV": 0.0, "states_at_fermi_level_with_spin_orbit_per_eV_per_atom": 0.48, "dimensions_of_bonding": 3, "is_polar": false, "nearest_neighbours_Å": {"Zn–Zn": 2.55, "Zn–Ga": 2.58, "Hf–Ga": 3.01}, "neighbours": {"Hf": "6 Ga (4 at 3.01 and 2 at 3.03 Å), 6 Zn (2 at 3.02 and 4 at 3.05 Å) and 4 Hf (2 at 3.14 and 2 at 3.19 Å)", "Zn": "2 Zn at 2.55 Å, 4 Ga at 2.58 Å and 6 Hf (2 at 3.02 and 4 at 3.05 Å) [icosahedron]", "Ga": "4 Zn at 2.58 Å, 2 Ga at 2.62 Å and 6 Hf (4 at 3.01 and 2 at 3.03 Å) [icosahedron]"}, "lowest_mixture_of_other_formulas": [{"formula": "HfZn2Ga", "space_group": "P4/mmm", "share_of_atoms": 0.667, "formation_energy_eV_per_atom": -0.385, "structure_is_from": "the Materials Project"}, {"formula": "HfGa", "space_group": "I4_1/amd", "share_of_atoms": 0.333, "formation_energy_eV_per_atom": -0.604, "structure_is_by_analogy": true}], "energy_above_that_mixture_meV_per_atom": 50}, "structure": {"cell": {"a": 5.102, "b": 5.239, "c": 7.303}, "sites": [["Hf", "4e", 0, 0.25, 0.6252], ["Zn", "4c", 0.25, 0.25, 0.25], ["Ga", "4a", 0, 0, 0]], "relaxed_in": "r²SCAN", "before_relaxation": {"source": "a guess, made by putting other elements into another crystal's structure, and relaxing or resizing it with learned potentials", "space_group": "Imma", "cell": {"a": 5.083, "b": 5.258, "c": 7.298}, "sites": [["Hf", "4e", 0, 0.25, 0.6252], ["Zn", "4c", 0.25, 0.25, 0.25], ["Ga", "4a", 0, 0, 0]]}}, "notes_on_the_results": {"notes": ["The HfGa in the mixture lies 29 meV per atom below a measured form, which is in space group Pbcm (COD 1522450).", "The relaxed crystal is itself among the listed phases, one built by analogy with a form of HfZnAl.", "The magnetic order is undecided, since the lowest states are too close to rank with confidence. Only some starts reach its moments, and DFT often gives such a metal moments that the real one lacks, so this one's may not be real."]}, "run_times": {"relaxation_and_ground_state": ["The learned potential PET-MAD, first guess at the structure, which DFT may not use (6 atoms): 14 s on 4 vCPUs (Intel Xeon).", "r²SCAN single point, 10 runs: from 9 s (6 atoms, 384 k-points, light settings) to 61 s (12 atoms, 192 k-points, spin-polarised, light settings) on 4 vCPUs (Intel Xeon), summing to 4.2 min.", "r²SCAN single point, 8 runs (spin-polarised): from 11 s (12 atoms, 192 k-points, light settings) to 53 s (12 atoms, 500 k-points) on 16 vCPUs (Intel Xeon), summing to 3.9 min.", "r²SCAN relaxation (6 atoms, 384 k-points, 5 steps): 15 s on 4 vCPUs (Intel Xeon).", "r²SCAN relaxation, 2 runs (4 steps): 16 s (6 atoms, 10×10×10 k-mesh) and 78 s (12 atoms, 500 k-points, spin-polarised) on 16 vCPUs (Intel Xeon).", "r²SCAN single point with band energies (12 atoms, 500 k-points, bands at 339 k-points, spin-polarised): 71 s on 16 vCPUs (Intel Xeon).", "r²SCAN single point with density of states (12 atoms, 108 k-points, 864-point k-mesh for the density of states, spin-polarised): 33 s on 16 vCPUs (Intel Xeon).", "r²SCAN+SOC single point with density of states (12 atoms, 108 k-points, 864-point k-mesh for the density of states): 2.6 min on 16 vCPUs (Intel Xeon).", "Together these used 2.9 vCPU-hours."]}}